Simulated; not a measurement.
{"material": "amorphous La₀.₇Nb₀.₃O₁.₈ on GaN", "family": "amorphous insulators on GaN and silicon carbide", "design": {"channel": "GaN", "host": "La", "guest": "Nb", "share": 0.3, "nitrogen": 0}, "what": "one periodic stack of amorphous La₀.₇Nb₀.₃O₁.₈ and GaN(0001), with two interfaces", "formula": "Ga120La25Nb11H18N120O74", "method": "Quenched from the melt with the learned potential PET-MAD, and partly relaxed in r²SCAN with the channel's inner planes held. The barriers use this stack's line-up, HSE06 edges for the channel, and dielectric-dependent PBE0 edges for the vibrating glass. The channel is two mirrored halves, whose backs are capped with hydrogen and face each other across a gap.", "check_against_measurements": {"summary": "Barriers for holes were compared with 18 photoemission values from three groups, mostly of simple oxides on GaN. A change of insulator within one group's values was 0.63 eV off, against 1.03 eV for predicting no change, but among the metal oxides alone it was hardly better than predicting no change. Barriers for electrons failed the same check (1.6 eV off, no better than no change), and oxynitrides, the interface's own dipole and the other properties are unchecked.", "properties": {"barrier for holes": {"bar": "missed, with an error in a change of 0.63 eV, where 0.5 was allowed and predicting no change gives 1.03", "least_change_taken_as_resolved": "0.65 eV"}}, "failed": {"barrier for electrons": "an error in a change of 1.63 eV, against a bar of 0.50 and 1.60 for predicting no change"}}, "known_limit": "Against 12 measured cases on GaN and SiC, ten of this method's conduction edges were within about 0.8 eV, as often high as low. MgO's was about 3 eV too low, and that of an oxide of Al and Ti 1.5 eV too high. So a change in the barrier for electrons between insulators was no better than predicting none.", "caveats": ["By our own rule, a cell is partly crystallised if its cations' strongest Bragg peak is over half a perfect crystal's. Glassy ones have 0.15 to 0.4 of it, and some lie between.", "The hybrid's gaps of these glasses can miss those of real films by about 2 eV either way. Silica's is 9.9 eV against a measured 8.9 (Afanas'ev and Stesmans, 2000), and MgO's barriers on GaN are 2.3 eV for holes and 0.1 for electrons, against a measured 1.2 and 2.8 (Supardan and colleagues, 2019)."], "against_photoemission": "This very pair wasn't compared. In the check's La₂O₃ on GaN, the barrier for holes is 0.97 eV below one group's measured value. This design may miss by another amount.", "quench_ps": 13.8, "partly_crystallised": false, "strongest_bragg_peak_of_the_cations": 0.259, "barriers_ev": {"electrons": 2.083, "holes": 0.142}, "r2scan_gap_at_one_k_point_ev": 2.103, "largest_force_left_ev_angstrom": 0.445, "structure_from_learned_potential": {"lattice_angstrom": [[9.567, 5.524, 0.0], [-9.567, 5.524, 0.0], [0.0, 0.0, 47.7]], "sites_fractional": [["Ga", 1.0, 0.5034, 0.5849], ["Ga", 0.1718, 0.829, 0.5862], ["Ga", 0.9968, 0.9998, 0.5768], ["Ga", 0.1682, 0.3324, 0.5862], ["Ga", 0.3317, 0.6579, 0.5896], ["Ga", 0.329, 0.1614, 0.5871], ["Ga", 0.5008, 0.4972, 0.5883], ["Ga", 0.6643, 0.8326, 0.5929], ["Ga", 0.4989, 0.9981, 0.5909], ["Ga", 0.6613, 0.3277, 0.5889], ["Ga", 0.8316, 0.6701, 0.5897], ["Ga", 0.8364, 0.167, 0.5878], ["N", 0.1699, 0.663, 0.5735], ["N", 0.3359, 0.9983, 0.5742], ["N", 0.165, 0.1668, 0.5726], ["N", 0.3351, 0.4964, 0.5742], ["N", 0.4984, 0.8301, 0.577], ["N", 0.4967, 0.3298, 0.5747], ["N", 0.6652, 0.6687, 0.5761], ["N", 0.8274, 0.9969, 0.5746], ["N", 0.6676, 0.1633, 0.5758], ["N", 0.8294, 0.5009, 0.5756], ["N", 0.0014, 0.8325, 0.5742], ["N", 0.0004, 0.3339, 0.5742], ["Ga", 0.1683, 0.6662, 0.5329], ["Ga", 0.3348, 0.0, 0.5336], ["Ga", 0.1696, 0.1695, 0.5317], ["Ga", 0.3345, 0.5008, 0.5335], ["Ga", 0.4997, 0.8331, 0.5353], ["Ga", 0.5001, 0.3336, 0.5338], ["Ga", 0.6663, 0.6676, 0.5347], ["Ga", 0.8284, 0.999, 0.5327], ["Ga", 0.6657, 0.1659, 0.5343], ["Ga", 0.8317, 0.4998, 0.534], ["Ga", 0.0, 0.8298, 0.5324], ["Ga", 1.0, 0.3331, 0.5332], ["N", 0.0, 0.5, 0.5203], ["N", 0.1667, 0.8333, 0.5203], ["N", 0.0, 0.0, 0.5203], ["N", 0.1667, 0.3333, 0.5203], ["N", 0.3333, 0.6667, 0.5203], ["N", 0.3333, 0.1667, 0.5203], ["N", 0.5, 0.5, 0.5203], ["N", 0.6667, 0.8333, 0.5203], ["N", 0.5, 0.0, 0.5203], ["N", 0.6667, 0.3333, 0.5203], ["N", 0.8333, 0.6667, 0.5203], ["N", 0.8333, 0.1667, 0.5203], ["Ga", 0.0, 0.5, 0.4793], ["Ga", 0.1667, 0.8333, 0.4793], ["Ga", 0.0, 0.0, 0.4793], ["Ga", 0.1667, 0.3333, 0.4793], ["Ga", 0.3333, 0.6667, 0.4793], ["Ga", 0.3333, 0.1667, 0.4793], ["Ga", 0.5, 0.5, 0.4793], ["Ga", 0.6667, 0.8333, 0.4793], ["Ga", 0.5, 0.0, 0.4793], ["Ga", 0.6667, 0.3333, 0.4793], ["Ga", 0.8333, 0.6667, 0.4793], ["Ga", 0.8333, 0.1667, 0.4793], ["N", 0.1667, 0.6667, 0.4659], ["N", 0.3333, 1.0, 0.4659], ["N", 0.1667, 0.1667, 0.4659], ["N", 0.3333, 0.5, 0.4659], ["N", 0.5, 0.8333, 0.4659], ["N", 0.5, 0.3333, 0.4659], ["N", 0.6667, 0.6667, 0.4659], ["N", 0.8333, 1.0, 0.4659], ["N", 0.6667, 0.1667, 0.4659], ["N", 0.8333, 0.5, 0.4659], ["N", 0.0, 0.8333, 0.4659], ["N", 1.0, 0.3333, 0.4659], ["Ga", 0.1667, 0.6667, 0.4249], ["Ga", 0.3333, 1.0, 0.4249], ["Ga", 0.1667, 0.1667, 0.4249], ["Ga", 0.3333, 0.5, 0.4249], ["Ga", 0.5, 0.8333, 0.4249], ["Ga", 0.5, 0.3333, 0.4249], ["Ga", 0.6667, 0.6667, 0.4249], ["Ga", 0.8333, 1.0, 0.4249], ["Ga", 0.6667, 0.1667, 0.4249], ["Ga", 0.8333, 0.5, 0.4249], ["Ga", 0.0, 0.8333, 0.4249], ["Ga", 1.0, 0.3333, 0.4249], ["N", 0.0, 0.5, 0.4114], ["N", 0.1667, 0.8333, 0.4114], ["N", 0.0, 0.0, 0.4114], ["N", 0.1667, 0.3333, 0.4114], ["N", 0.3333, 0.6667, 0.4114], ["N", 0.3333, 0.1667, 0.4114], ["N", 0.5, 0.5, 0.4114], ["N", 0.6667, 0.8333, 0.4114], ["N", 0.5, 0.0, 0.4114], ["N", 0.6667, 0.3333, 0.4114], ["N", 0.8333, 0.6667, 0.4114], ["N", 0.8333, 0.1667, 0.4114], ["Ga", 0.0, 0.5, 0.3704], ["Ga", 0.1667, 0.8333, 0.3704], ["Ga", 0.0, 0.0, 0.3704], ["Ga", 0.1667, 0.3333, 0.3704], ["Ga", 0.3333, 0.6667, 0.3704], ["Ga", 0.3333, 0.1667, 0.3704], ["Ga", 0.5, 0.5, 0.3704], ["Ga", 0.6667, 0.8333, 0.3704], ["Ga", 0.5, 0.0, 0.3704], ["Ga", 0.6667, 0.3333, 0.3704], ["Ga", 0.8333, 0.6667, 0.3704], ["Ga", 0.8333, 0.1667, 0.3704], ["N", 0.1667, 0.6667, 0.357], ["N", 0.3333, 1.0, 0.357], ["N", 0.1667, 0.1667, 0.357], ["N", 0.3333, 0.5, 0.357], ["N", 0.5, 0.8333, 0.357], ["N", 0.5, 0.3333, 0.357], ["N", 0.6667, 0.6667, 0.357], ["N", 0.8333, 1.0, 0.357], ["N", 0.6667, 0.1667, 0.357], ["N", 0.8333, 0.5, 0.357], ["N", 0.0, 0.8333, 0.357], ["N", 1.0, 0.3333, 0.357], ["H", 0.3333, 1.0, 0.3356], ["H", 0.1667, 0.1667, 0.3356], ["H", 0.3333, 0.5, 0.3356], ["H", 0.5, 0.8333, 0.3356], ["H", 0.6667, 0.6667, 0.3356], ["H", 0.6667, 0.1667, 0.3356], ["H", 0.8333, 0.5, 0.3356], ["H", 0.0, 0.8333, 0.3356], ["H", 1.0, 0.3333, 0.3356], ["Ga", 0.002, 0.4992, 0.0017], ["Ga", 0.1664, 0.834, 0.0023], ["Ga", 0.0053, 0.0028, 0.0011], ["Ga", 0.1696, 0.3345, 0.9979], ["Ga", 0.3374, 0.6771, 0.0014], ["Ga", 0.341, 0.1666, 0.9986], ["Ga", 0.497, 0.5007, 0.999], ["Ga", 0.6688, 0.8278, 0.0025], ["Ga", 0.5051, 0.0001, 0.0094], ["Ga", 0.6675, 0.3388, 0.9972], ["Ga", 0.839, 0.6671, 0.0007], ["Ga", 0.8319, 0.166, 0.0], ["N", 0.1668, 0.6682, 0.0147], ["N", 0.3359, 0.9988, 0.0142], ["N", 0.1733, 0.1688, 0.0124], ["N", 0.3318, 0.5043, 0.0129], ["N", 0.5086, 0.8355, 0.016], ["N", 0.5003, 0.3347, 0.0127], ["N", 0.6689, 0.6621, 0.0137], ["N", 0.8359, 0.0007, 0.0135], ["N", 0.6692, 0.1725, 0.0132], ["N", 0.8349, 0.4982, 0.0137], ["N", 0.0015, 0.8366, 0.0143], ["N", 0.0004, 0.3301, 0.0124], ["Ga", 0.1666, 0.6665, 0.0552], ["Ga", 0.3316, 0.0004, 0.0558], ["Ga", 0.1681, 0.1677, 0.0539], ["Ga", 0.3331, 0.4998, 0.054], ["Ga", 0.5007, 0.8314, 0.0566], ["Ga", 0.5003, 0.3338, 0.0537], ["Ga", 0.6667, 0.6648, 0.0546], ["Ga", 0.834, 0.0003, 0.0547], ["Ga", 0.6698, 0.1708, 0.0552], ["Ga", 0.8332, 0.4996, 0.0544], ["Ga", 0.9993, 0.8335, 0.0551], ["Ga", 0.0011, 0.3331, 0.0541], ["N", 0.0, 0.5, 0.0679], ["N", 0.1667, 0.8333, 0.0679], ["N", 0.0, 0.0, 0.0679], ["N", 0.1667, 0.3333, 0.0679], ["N", 0.3333, 0.6667, 0.0679], ["N", 0.3333, 0.1667, 0.0679], ["N", 0.5, 0.5, 0.0679], ["N", 0.6667, 0.8333, 0.0679], ["N", 0.5, 0.0, 0.0679], ["N", 0.6667, 0.3333, 0.0679], ["N", 0.8333, 0.6667, 0.0679], ["N", 0.8333, 0.1667, 0.0679], ["Ga", 0.0, 0.5, 0.1089], ["Ga", 0.1667, 0.8333, 0.1089], ["Ga", 0.0, 0.0, 0.1089], ["Ga", 0.1667, 0.3333, 0.1089], ["Ga", 0.3333, 0.6667, 0.1089], ["Ga", 0.3333, 0.1667, 0.1089], ["Ga", 0.5, 0.5, 0.1089], ["Ga", 0.6667, 0.8333, 0.1089], ["Ga", 0.5, 0.0, 0.1089], ["Ga", 0.6667, 0.3333, 0.1089], ["Ga", 0.8333, 0.6667, 0.1089], ["Ga", 0.8333, 0.1667, 0.1089], ["N", 0.1667, 0.6667, 0.1223], ["N", 0.3333, 1.0, 0.1223], ["N", 0.1667, 0.1667, 0.1223], ["N", 0.3333, 0.5, 0.1223], ["N", 0.5, 0.8333, 0.1223], ["N", 0.5, 0.3333, 0.1223], ["N", 0.6667, 0.6667, 0.1223], ["N", 0.8333, 1.0, 0.1223], ["N", 0.6667, 0.1667, 0.1223], ["N", 0.8333, 0.5, 0.1223], ["N", 0.0, 0.8333, 0.1223], ["N", 1.0, 0.3333, 0.1223], ["Ga", 0.1667, 0.6667, 0.1633], ["Ga", 0.3333, 1.0, 0.1633], ["Ga", 0.1667, 0.1667, 0.1633], ["Ga", 0.3333, 0.5, 0.1633], ["Ga", 0.5, 0.8333, 0.1633], ["Ga", 0.5, 0.3333, 0.1633], ["Ga", 0.6667, 0.6667, 0.1633], ["Ga", 0.8333, 1.0, 0.1633], ["Ga", 0.6667, 0.1667, 0.1633], ["Ga", 0.8333, 0.5, 0.1633], ["Ga", 0.0, 0.8333, 0.1633], ["Ga", 1.0, 0.3333, 0.1633], ["N", 0.0, 0.5, 0.1768], ["N", 0.1667, 0.8333, 0.1768], ["N", 0.0, 0.0, 0.1768], ["N", 0.1667, 0.3333, 0.1768], ["N", 0.3333, 0.6667, 0.1768], ["N", 0.3333, 0.1667, 0.1768], ["N", 0.5, 0.5, 0.1768], ["N", 0.6667, 0.8333, 0.1768], ["N", 0.5, 0.0, 0.1768], ["N", 0.6667, 0.3333, 0.1768], ["N", 0.8333, 0.6667, 0.1768], ["N", 0.8333, 0.1667, 0.1768], ["Ga", 0.0, 0.5, 0.2178], ["Ga", 0.1667, 0.8333, 0.2178], ["Ga", 0.0, 0.0, 0.2178], ["Ga", 0.1667, 0.3333, 0.2178], ["Ga", 0.3333, 0.6667, 0.2178], ["Ga", 0.3333, 0.1667, 0.2178], ["Ga", 0.5, 0.5, 0.2178], ["Ga", 0.6667, 0.8333, 0.2178], ["Ga", 0.5, 0.0, 0.2178], ["Ga", 0.6667, 0.3333, 0.2178], ["Ga", 0.8333, 0.6667, 0.2178], ["Ga", 0.8333, 0.1667, 0.2178], ["N", 0.1667, 0.6667, 0.2312], ["N", 0.3333, 1.0, 0.2312], ["N", 0.1667, 0.1667, 0.2312], ["N", 0.3333, 0.5, 0.2312], ["N", 0.5, 0.8333, 0.2312], ["N", 0.5, 0.3333, 0.2312], ["N", 0.6667, 0.6667, 0.2312], ["N", 0.8333, 1.0, 0.2312], ["N", 0.6667, 0.1667, 0.2312], ["N", 0.8333, 0.5, 0.2312], ["N", 0.0, 0.8333, 0.2312], ["N", 1.0, 0.3333, 0.2312], ["H", 0.3333, 1.0, 0.2526], ["H", 0.1667, 0.1667, 0.2526], ["H", 0.3333, 0.5, 0.2526], ["H", 0.5, 0.8333, 0.2526], ["H", 0.6667, 0.6667, 0.2526], ["H", 0.6667, 0.1667, 0.2526], ["H", 0.8333, 0.5, 0.2526], ["H", 0.0, 0.8333, 0.2526], ["H", 1.0, 0.3333, 0.2526], ["O", 0.4019, 0.2827, 0.775], ["La", 0.3968, 0.4907, 0.7874], ["O", 0.7052, 0.4489, 0.7488], ["O", 0.6665, 0.3564, 0.9597], ["O", 0.4391, 0.567, 0.8499], ["O", 0.1562, 0.805, 0.6239], ["La", 0.085, 0.1797, 0.7011], ["O", 0.3818, 0.2925, 0.8537], ["O", 0.0291, 0.5217, 0.9626], ["O", 0.9498, 0.6946, 0.7787], ["La", 0.1751, 0.724, 0.7879], ["O", 0.1494, 0.4226, 0.6729], ["O", 0.627, 0.3519, 0.6875], ["La", 0.6496, 0.7875, 0.874], ["O", 0.9653, 0.981, 0.7405], ["O", 0.0023, 0.4602, 0.797], ["O", 0.8643, 0.2218, 0.7593], ["O", 0.4348, 0.6092, 0.6771], ["O", 0.0009, 0.4998, 0.6249], ["La", 0.8031, 0.4982, 0.6546], ["Nb", 0.4031, 0.9465, 0.724], ["O", 0.2433, 0.1441, 0.7247], ["Nb", 0.6709, 0.0936, 0.8421], ["La", 0.0497, 0.8459, 0.712], ["La", 0.6997, 0.0432, 0.6634], ["O", 0.9194, 0.6258, 0.9112], ["O", 0.4819, 0.8617, 0.7434], ["La", 0.3902, 0.9473, 0.9394], ["O", 0.3663, 0.3949, 0.906], ["O", 0.1781, 0.3312, 0.9594], ["O", 0.3302, 0.3207, 0.6744], ["O", 0.6835, 0.0889, 0.8047], ["O", 0.8756, 0.3332, 0.6697], ["Nb", 0.8206, 0.982, 0.9471], ["O", 0.2474, 0.9143, 0.7471], ["O", 0.2061, 0.9508, 0.6734], ["O", 0.1986, 0.6649, 0.8329], ["O", 0.8912, 0.8539, 0.8631], ["La", 0.52, 0.1613, 0.7867], ["O", 0.1208, 0.0857, 0.8867], ["O", 0.3669, 0.7456, 0.9658], ["O", 0.7027, 0.5967, 0.8838], ["O", 0.5333, 0.1406, 0.7372], ["O", 0.882, 0.1808, 0.6266], ["La", 0.8034, 0.3299, 0.7203], ["La", 0.1675, 0.0958, 0.7728], ["O", 0.6416, 0.3169, 0.6269], ["La", 0.2124, 0.1797, 0.9329], ["O", 0.8069, 0.9621, 0.9099], ["La", 0.7027, 0.7325, 0.669], ["La", 0.4453, 0.1778, 0.6574], ["O", 0.8421, 0.6996, 0.6278], ["O", 0.2979, 0.9947, 0.8036], ["O", 0.6823, 0.8206, 0.9634], ["Nb", 0.0438, 0.3688, 0.767], ["Nb", 0.9226, 0.7071, 0.874], ["O", 0.3748, 0.9945, 0.8968], ["La", 0.64, 0.3901, 0.8535], ["La", 0.3117, 0.7536, 0.8742], ["O", 0.4927, 0.0002, 0.6296], ["La", 0.0197, 0.4389, 0.8432], ["O", 0.1668, 0.3331, 0.6255], ["La", 0.0629, 0.9407, 0.6391], ["La", 0.2901, 0.043, 0.852], ["O", 0.6906, 0.4005, 0.8071], ["La", 0.3107, 0.8039, 0.6556], ["Nb", 0.0083, 0.0757, 0.8564], ["O", 0.4864, 0.0103, 0.6861], ["O", 0.1443, 0.2979, 0.789], ["O", 0.2103, 0.504, 0.8841], ["O", 0.8252, 0.0516, 0.8528], ["O", 0.1481, 0.3428, 0.7348], ["O", 0.6642, 0.8701, 0.6956], ["O", 0.1137, 0.8087, 0.8713], ["O", 0.5294, 0.1511, 0.8398], ["O", 0.0229, 0.4904, 0.7386], ["La", 0.7516, 0.9692, 0.7393], ["O", 0.4781, 0.7407, 0.9058], ["O", 0.6581, 0.6318, 0.7894], ["Nb", 0.3433, 0.4677, 0.6515], ["O", 0.0872, 0.0425, 0.8266], ["O", 0.7951, 0.1253, 0.9614], ["O", 0.4924, 0.4939, 0.6279], ["O", 0.2805, 0.1323, 0.6237], ["Nb", 0.3108, 0.4099, 0.8691], ["Nb", 0.0417, 0.6713, 0.9431], ["O", 0.8613, 0.6628, 0.6901], ["O", 0.1162, 0.2815, 0.8531], ["O", 0.1993, 0.7139, 0.921], ["O", 0.2631, 0.7696, 0.704], ["O", 0.2599, 0.5804, 0.7712], ["O", 0.4531, 0.5274, 0.7408], ["O", 0.3168, 0.6214, 0.6277], ["O", 0.8862, 0.5704, 0.8483], ["O", 0.8714, 0.6696, 0.9625], ["O", 0.7826, 0.2783, 0.859], ["La", 0.6671, 0.524, 0.9351], ["O", 0.3473, 0.1326, 0.9607], ["Nb", 0.7647, 0.553, 0.7814], ["Nb", 0.0136, 0.3597, 0.6435], ["La", 0.2894, 0.5807, 0.7218], ["O", 0.8359, 0.139, 0.7062], ["O", 0.6851, 0.863, 0.6311], ["O", 0.9488, 0.9508, 0.6774], ["O", 0.4904, 0.5168, 0.961], ["La", 0.4661, 0.3418, 0.7243], ["La", 0.3212, 0.5635, 0.9352], ["O", 0.9965, 0.0136, 0.9608], ["O", 0.5415, 0.9108, 0.8549], ["O", 0.1584, 0.8423, 0.963]]}, "structure_after_r2scan": {"lattice_angstrom": [[9.567, 5.524, 0.0], [-9.567, 5.524, 0.0], [0.0, 0.0, 47.7]], "sites_fractional": [["Ga", 0.9994, 0.5032, 0.5855], ["Ga", 0.1727, 0.8302, 0.5879], ["Ga", 0.9979, 0.0003, 0.5791], ["Ga", 0.1675, 0.3337, 0.5864], ["Ga", 0.3301, 0.6583, 0.5895], ["Ga", 0.3263, 0.1598, 0.5886], ["Ga", 0.4986, 0.4967, 0.5891], ["Ga", 0.6616, 0.8302, 0.5924], ["Ga", 0.4992, 0.9994, 0.5911], ["Ga", 0.6615, 0.3299, 0.5897], ["Ga", 0.8293, 0.6671, 0.5892], ["Ga", 0.8353, 0.1675, 0.587], ["N", 0.1681, 0.6636, 0.5736], ["N", 0.3351, 0.9987, 0.5745], ["N", 0.1645, 0.1675, 0.5731], ["N", 0.3346, 0.497, 0.5741], ["N", 0.4973, 0.8307, 0.5766], ["N", 0.4947, 0.329, 0.5753], ["N", 0.6631, 0.6667, 0.5758], ["N", 0.8277, 0.9961, 0.5747], ["N", 0.667, 0.1654, 0.5757], ["N", 0.8294, 0.4999, 0.5752], ["N", 0.0017, 0.8329, 0.5749], ["N", 0.0004, 0.3348, 0.5738], ["Ga", 0.168, 0.6664, 0.5334], ["Ga", 0.3346, 0.0001, 0.5342], ["Ga", 0.1692, 0.1691, 0.5324], ["Ga", 0.3346, 0.5008, 0.5338], ["Ga", 0.4994, 0.8333, 0.5354], ["Ga", 0.4995, 0.3333, 0.5345], ["Ga", 0.6655, 0.667, 0.5348], ["Ga", 0.8293, 0.9988, 0.5332], ["Ga", 0.6653, 0.1663, 0.5346], ["Ga", 0.8317, 0.4995, 0.5342], ["Ga", 0.0004, 0.8305, 0.5333], ["Ga", 0.0003, 0.3337, 0.5333], ["N", 0.0, 0.5, 0.5203], ["N", 0.1667, 0.8333, 0.5203], ["N", 0.0, 0.0, 0.5203], ["N", 0.1667, 0.3333, 0.5203], ["N", 0.3333, 0.6667, 0.5203], ["N", 0.3333, 0.1667, 0.5203], ["N", 0.5, 0.5, 0.5203], ["N", 0.6667, 0.8333, 0.5203], ["N", 0.5, 0.0, 0.5203], ["N", 0.6667, 0.3333, 0.5203], ["N", 0.8333, 0.6667, 0.5203], ["N", 0.8333, 0.1667, 0.5203], ["Ga", 0.0, 0.5, 0.4793], ["Ga", 0.1667, 0.8333, 0.4793], ["Ga", 0.0, 0.0, 0.4793], ["Ga", 0.1667, 0.3333, 0.4793], ["Ga", 0.3333, 0.6667, 0.4793], ["Ga", 0.3333, 0.1667, 0.4793], ["Ga", 0.5, 0.5, 0.4793], ["Ga", 0.6667, 0.8333, 0.4793], ["Ga", 0.5, 0.0, 0.4793], ["Ga", 0.6667, 0.3333, 0.4793], ["Ga", 0.8333, 0.6667, 0.4793], ["Ga", 0.8333, 0.1667, 0.4793], ["N", 0.1667, 0.6667, 0.4659], ["N", 0.3333, 1.0, 0.4659], ["N", 0.1667, 0.1667, 0.4659], ["N", 0.3333, 0.5, 0.4659], ["N", 0.5, 0.8333, 0.4659], ["N", 0.5, 0.3333, 0.4659], ["N", 0.6667, 0.6667, 0.4659], ["N", 0.8333, 1.0, 0.4659], ["N", 0.6667, 0.1667, 0.4659], ["N", 0.8333, 0.5, 0.4659], ["N", 0.0, 0.8333, 0.4659], ["N", 1.0, 0.3333, 0.4659], ["Ga", 0.1667, 0.6667, 0.4249], ["Ga", 0.3333, 1.0, 0.4249], ["Ga", 0.1667, 0.1667, 0.4249], ["Ga", 0.3333, 0.5, 0.4249], ["Ga", 0.5, 0.8333, 0.4249], ["Ga", 0.5, 0.3333, 0.4249], ["Ga", 0.6667, 0.6667, 0.4249], ["Ga", 0.8333, 1.0, 0.4249], ["Ga", 0.6667, 0.1667, 0.4249], ["Ga", 0.8333, 0.5, 0.4249], ["Ga", 0.0, 0.8333, 0.4249], ["Ga", 1.0, 0.3333, 0.4249], ["N", 0.0, 0.5, 0.4114], ["N", 0.1667, 0.8333, 0.4114], ["N", 0.0, 0.0, 0.4114], ["N", 0.1667, 0.3333, 0.4114], ["N", 0.3333, 0.6667, 0.4114], ["N", 0.3333, 0.1667, 0.4114], ["N", 0.5, 0.5, 0.4114], ["N", 0.6667, 0.8333, 0.4114], ["N", 0.5, 0.0, 0.4114], ["N", 0.6667, 0.3333, 0.4114], ["N", 0.8333, 0.6667, 0.4114], ["N", 0.8333, 0.1667, 0.4114], ["Ga", 0.0, 0.5, 0.3704], ["Ga", 0.1667, 0.8333, 0.3704], ["Ga", 0.0, 0.0, 0.3704], ["Ga", 0.1667, 0.3333, 0.3704], ["Ga", 0.3333, 0.6667, 0.3704], ["Ga", 0.3333, 0.1667, 0.3704], ["Ga", 0.5, 0.5, 0.3704], ["Ga", 0.6667, 0.8333, 0.3704], ["Ga", 0.5, 0.0, 0.3704], ["Ga", 0.6667, 0.3333, 0.3704], ["Ga", 0.8333, 0.6667, 0.3704], ["Ga", 0.8333, 0.1667, 0.3704], ["N", 0.1667, 0.6667, 0.357], ["N", 0.3333, 1.0, 0.357], ["N", 0.1667, 0.1667, 0.357], ["N", 0.3333, 0.5, 0.357], ["N", 0.5, 0.8333, 0.357], ["N", 0.5, 0.3333, 0.357], ["N", 0.6667, 0.6667, 0.357], ["N", 0.8333, 1.0, 0.357], ["N", 0.6667, 0.1667, 0.357], ["N", 0.8333, 0.5, 0.357], ["N", 0.0, 0.8333, 0.357], ["N", 1.0, 0.3333, 0.357], ["H", 0.3333, 1.0, 0.3356], ["H", 0.1667, 0.1667, 0.3356], ["H", 0.3333, 0.5, 0.3356], ["H", 0.5, 0.8333, 0.3356], ["H", 0.6667, 0.6667, 0.3356], ["H", 0.6667, 0.1667, 0.3356], ["H", 0.8333, 0.5, 0.3356], ["H", 0.0, 0.8333, 0.3356], ["H", 1.0, 0.3333, 0.3356], ["Ga", 0.0011, 0.4989, 0.0008], ["Ga", 0.1647, 0.832, 0.0011], ["Ga", 0.0042, 0.0019, 0.0003], ["Ga", 0.1698, 0.3326, 0.9974], ["Ga", 0.3354, 0.6747, 0.0014], ["Ga", 0.3407, 0.1651, 0.9983], ["Ga", 0.4979, 0.5007, 0.9981], ["Ga", 0.6682, 0.8289, 0.0017], ["Ga", 0.5031, 0.9987, 0.0086], ["Ga", 0.6669, 0.3374, 0.9969], ["Ga", 0.837, 0.6658, 0.9995], ["Ga", 0.8326, 0.1673, 0.9999], ["N", 0.1649, 0.6671, 0.0146], ["N", 0.3338, 0.9964, 0.0142], ["N", 0.1726, 0.1669, 0.0124], ["N", 0.3322, 0.5029, 0.0127], ["N", 0.5075, 0.8347, 0.0158], ["N", 0.5001, 0.3343, 0.0126], ["N", 0.6689, 0.6634, 0.0133], ["N", 0.8358, 0.0011, 0.0135], ["N", 0.6681, 0.1707, 0.0132], ["N", 0.8345, 0.4982, 0.0134], ["N", 0.0001, 0.8352, 0.0138], ["N", 0.0015, 0.3311, 0.0124], ["Ga", 0.1661, 0.6665, 0.0548], ["Ga", 0.3312, 0.9999, 0.0554], ["Ga", 0.1678, 0.1673, 0.0536], ["Ga", 0.3332, 0.4996, 0.0536], ["Ga", 0.5009, 0.8316, 0.0562], ["Ga", 0.5002, 0.334, 0.0534], ["Ga", 0.6668, 0.665, 0.0541], ["Ga", 0.834, 0.0002, 0.0543], ["Ga", 0.6694, 0.1705, 0.0549], ["Ga", 0.8332, 0.4998, 0.054], ["Ga", 0.9991, 0.8333, 0.0544], ["Ga", 0.0013, 0.3334, 0.0538], ["N", 0.0, 0.5, 0.0679], ["N", 0.1667, 0.8333, 0.0679], ["N", 0.0, 0.0, 0.0679], ["N", 0.1667, 0.3333, 0.0679], ["N", 0.3333, 0.6667, 0.0679], ["N", 0.3333, 0.1667, 0.0679], ["N", 0.5, 0.5, 0.0679], ["N", 0.6667, 0.8333, 0.0679], ["N", 0.5, 0.0, 0.0679], ["N", 0.6667, 0.3333, 0.0679], ["N", 0.8333, 0.6667, 0.0679], ["N", 0.8333, 0.1667, 0.0679], ["Ga", 0.0, 0.5, 0.1089], ["Ga", 0.1667, 0.8333, 0.1089], ["Ga", 0.0, 0.0, 0.1089], ["Ga", 0.1667, 0.3333, 0.1089], ["Ga", 0.3333, 0.6667, 0.1089], ["Ga", 0.3333, 0.1667, 0.1089], ["Ga", 0.5, 0.5, 0.1089], ["Ga", 0.6667, 0.8333, 0.1089], ["Ga", 0.5, 0.0, 0.1089], ["Ga", 0.6667, 0.3333, 0.1089], ["Ga", 0.8333, 0.6667, 0.1089], ["Ga", 0.8333, 0.1667, 0.1089], ["N", 0.1667, 0.6667, 0.1223], ["N", 0.3333, 1.0, 0.1223], ["N", 0.1667, 0.1667, 0.1223], ["N", 0.3333, 0.5, 0.1223], ["N", 0.5, 0.8333, 0.1223], ["N", 0.5, 0.3333, 0.1223], ["N", 0.6667, 0.6667, 0.1223], ["N", 0.8333, 1.0, 0.1223], ["N", 0.6667, 0.1667, 0.1223], ["N", 0.8333, 0.5, 0.1223], ["N", 0.0, 0.8333, 0.1223], ["N", 1.0, 0.3333, 0.1223], ["Ga", 0.1667, 0.6667, 0.1633], ["Ga", 0.3333, 1.0, 0.1633], ["Ga", 0.1667, 0.1667, 0.1633], ["Ga", 0.3333, 0.5, 0.1633], ["Ga", 0.5, 0.8333, 0.1633], ["Ga", 0.5, 0.3333, 0.1633], ["Ga", 0.6667, 0.6667, 0.1633], ["Ga", 0.8333, 1.0, 0.1633], ["Ga", 0.6667, 0.1667, 0.1633], ["Ga", 0.8333, 0.5, 0.1633], ["Ga", 0.0, 0.8333, 0.1633], ["Ga", 1.0, 0.3333, 0.1633], ["N", 0.0, 0.5, 0.1768], ["N", 0.1667, 0.8333, 0.1768], ["N", 0.0, 0.0, 0.1768], ["N", 0.1667, 0.3333, 0.1768], ["N", 0.3333, 0.6667, 0.1768], ["N", 0.3333, 0.1667, 0.1768], ["N", 0.5, 0.5, 0.1768], ["N", 0.6667, 0.8333, 0.1768], ["N", 0.5, 0.0, 0.1768], ["N", 0.6667, 0.3333, 0.1768], ["N", 0.8333, 0.6667, 0.1768], ["N", 0.8333, 0.1667, 0.1768], ["Ga", 0.0, 0.5, 0.2178], ["Ga", 0.1667, 0.8333, 0.2178], ["Ga", 0.0, 0.0, 0.2178], ["Ga", 0.1667, 0.3333, 0.2178], ["Ga", 0.3333, 0.6667, 0.2178], ["Ga", 0.3333, 0.1667, 0.2178], ["Ga", 0.5, 0.5, 0.2178], ["Ga", 0.6667, 0.8333, 0.2178], ["Ga", 0.5, 0.0, 0.2178], ["Ga", 0.6667, 0.3333, 0.2178], ["Ga", 0.8333, 0.6667, 0.2178], ["Ga", 0.8333, 0.1667, 0.2178], ["N", 0.1667, 0.6667, 0.2312], ["N", 0.3333, 1.0, 0.2312], ["N", 0.1667, 0.1667, 0.2312], ["N", 0.3333, 0.5, 0.2312], ["N", 0.5, 0.8333, 0.2312], ["N", 0.5, 0.3333, 0.2312], ["N", 0.6667, 0.6667, 0.2312], ["N", 0.8333, 1.0, 0.2312], ["N", 0.6667, 0.1667, 0.2312], ["N", 0.8333, 0.5, 0.2312], ["N", 0.0, 0.8333, 0.2312], ["N", 1.0, 0.3333, 0.2312], ["H", 0.3333, 1.0, 0.2526], ["H", 0.1667, 0.1667, 0.2526], ["H", 0.3333, 0.5, 0.2526], ["H", 0.5, 0.8333, 0.2526], ["H", 0.6667, 0.6667, 0.2526], ["H", 0.6667, 0.1667, 0.2526], ["H", 0.8333, 0.5, 0.2526], ["H", 0.0, 0.8333, 0.2526], ["H", 1.0, 0.3333, 0.2526], ["O", 0.3721, 0.2838, 0.7779], ["La", 0.3863, 0.5035, 0.7879], ["O", 0.7005, 0.4556, 0.7473], ["O", 0.6664, 0.3476, 0.9595], ["O", 0.4196, 0.5697, 0.8509], ["O", 0.1677, 0.8037, 0.6253], ["La", 0.0763, 0.1796, 0.7019], ["O", 0.3651, 0.2946, 0.8516], ["O", 0.0237, 0.5178, 0.9619], ["O", 0.9431, 0.7042, 0.7726], ["La", 0.1573, 0.7342, 0.79], ["O", 0.1432, 0.4175, 0.6738], ["O", 0.6257, 0.3666, 0.688], ["La", 0.6347, 0.7861, 0.8751], ["O", 0.9587, 0.9815, 0.7411], ["O", 0.9587, 0.4783, 0.7907], ["O", 0.8556, 0.2186, 0.7608], ["O", 0.4205, 0.6166, 0.6763], ["O", 0.995, 0.4942, 0.6251], ["La", 0.8111, 0.5037, 0.6567], ["Nb", 0.4098, 0.944, 0.7239], ["O", 0.2286, 0.1333, 0.7273], ["Nb", 0.6449, 0.0824, 0.8409], ["La", 0.066, 0.8582, 0.719], ["La", 0.7189, 0.0392, 0.664], ["O", 0.912, 0.6197, 0.9096], ["O", 0.487, 0.8553, 0.742], ["La", 0.3857, 0.9345, 0.9374], ["O", 0.364, 0.3901, 0.9058], ["O", 0.1811, 0.3266, 0.9594], ["O", 0.333, 0.3285, 0.6766], ["O", 0.6415, 0.0617, 0.8035], ["O", 0.8668, 0.3218, 0.6698], ["Nb", 0.8218, 0.9907, 0.9464], ["O", 0.2644, 0.9137, 0.7501], ["O", 0.2126, 0.9671, 0.6782], ["O", 0.1762, 0.6327, 0.8318], ["O", 0.8776, 0.8497, 0.864], ["La", 0.4746, 0.1342, 0.7871], ["O", 0.1053, 0.0778, 0.8883], ["O", 0.3597, 0.7391, 0.966], ["O", 0.6914, 0.5882, 0.8824], ["O", 0.5276, 0.141, 0.7377], ["O", 0.8794, 0.1812, 0.6251], ["La", 0.7727, 0.3064, 0.7202], ["La", 0.134, 0.1323, 0.7748], ["O", 0.6456, 0.33, 0.6275], ["La", 0.2162, 0.1724, 0.9319], ["O", 0.8054, 0.9748, 0.9091], ["La", 0.6871, 0.7172, 0.6677], ["La", 0.4457, 0.179, 0.6581], ["O", 0.8352, 0.6877, 0.627], ["O", 0.266, 0.9694, 0.8079], ["O", 0.6795, 0.8321, 0.9627], ["Nb", 0.026, 0.3809, 0.766], ["Nb", 0.9045, 0.6964, 0.8716], ["O", 0.3516, 0.0019, 0.8986], ["La", 0.6223, 0.386, 0.848], ["La", 0.2886, 0.7339, 0.8722], ["O", 0.4982, 0.0058, 0.6295], ["La", 0.9953, 0.4117, 0.8355], ["O", 0.1658, 0.337, 0.6253], ["La", 0.0528, 0.9176, 0.6452], ["La", 0.2662, 0.0396, 0.8543], ["O", 0.674, 0.3661, 0.8034], ["La", 0.3287, 0.8062, 0.6557], ["Nb", 0.9853, 0.0708, 0.8587], ["O", 0.5006, 0.0147, 0.6869], ["O", 0.1064, 0.3299, 0.7985], ["O", 0.2056, 0.5007, 0.888], ["O", 0.8031, 0.0449, 0.8517], ["O", 0.147, 0.3245, 0.7438], ["O", 0.6677, 0.8555, 0.6963], ["O", 0.0983, 0.7956, 0.869], ["O", 0.5026, 0.1385, 0.8401], ["O", 0.0114, 0.4695, 0.7319], ["La", 0.7425, 0.9606, 0.7402], ["O", 0.4684, 0.7512, 0.9073], ["O", 0.652, 0.6003, 0.7936], ["Nb", 0.3342, 0.4654, 0.6523], ["O", 0.064, 0.0496, 0.8275], ["O", 0.8039, 0.1369, 0.9614], ["O", 0.4844, 0.494, 0.6283], ["O", 0.2738, 0.1236, 0.6248], ["Nb", 0.2968, 0.4066, 0.8697], ["Nb", 0.0323, 0.6652, 0.9418], ["O", 0.9026, 0.7195, 0.6832], ["O", 0.0963, 0.2762, 0.8575], ["O", 0.1899, 0.7094, 0.9201], ["O", 0.2655, 0.7736, 0.7041], ["O", 0.2389, 0.5862, 0.7697], ["O", 0.4438, 0.531, 0.7419], ["O", 0.3129, 0.6217, 0.6271], ["O", 0.8687, 0.5741, 0.8425], ["O", 0.8617, 0.6627, 0.9614], ["O", 0.7628, 0.272, 0.8552], ["La", 0.6586, 0.5052, 0.9328], ["O", 0.3486, 0.127, 0.9612], ["Nb", 0.7702, 0.5391, 0.7814], ["Nb", 0.0069, 0.3535, 0.6439], ["La", 0.2777, 0.5778, 0.7218], ["O", 0.8258, 0.1322, 0.7079], ["O", 0.6724, 0.849, 0.6305], ["O", 0.9399, 0.0071, 0.6703], ["O", 0.4967, 0.5179, 0.9603], ["La", 0.4505, 0.3379, 0.7266], ["La", 0.313, 0.5576, 0.9346], ["O", 0.9938, 0.0125, 0.9605], ["O", 0.5208, 0.9016, 0.8559], ["O", 0.1502, 0.8357, 0.9623]]}, "definitions": "The barrier for holes is the channel's valence edge less the insulator's, and that for electrons is the insulator's conduction edge less the channel's. By our own rule, the glass's valence edge passes over one filled level for every 20 anions, which in oxides usually puts it 0.2 to 0.7 eV under the highest, and with nitrogen can put it further. Its conduction edge passes over up to as many empty levels that are spread over fewer than ten atoms.", "run_times": ["r²SCAN and HSE06 on the channel's crystal (4 atoms): 11 s on 16 vCPUs (Intel Xeon).", "melt, quench and vibrations of the glass with PET-MAD, 6 runs (95 atoms): 1,487 to 1,831 s each on 4 vCPUs (AMD EPYC, Intel Xeon).", "r²SCAN relaxation of the glass in the DFT code, 6 runs (95 atoms): 283 to 873 s each on 16 vCPUs (AMD EPYC, Intel Xeon).", "levels of the glass in the DFT code, once with HSE06 and twice with dielectric-dependent PBE0, 6 runs (95 atoms): 254 to 528 s each on 16 vCPUs (AMD EPYC, Intel Xeon).", "melt and quench of the insulator on the channel with PET-MAD, 10 runs (278 atoms): 680 to 1,361 s each on 16 vCPUs (AMD EPYC, Intel Xeon).", "r²SCAN relaxation of the stack in the DFT code, 10 runs (368 atoms): 489 to 1,665 s each on 16 vCPUs (Intel Xeon)."]}